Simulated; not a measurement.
{"formula": "WCo2Ru", "space_group": "P4/mmm", "property": "relaxed structure and formation energy", "method": {"name": "r²SCAN", "program": "dft", "known_error": "On magnetic metals in our tests, it missed measured formation enthalpies by 0.08 eV per atom and volumes by 2% on average. Its competing phases and elements may have used any of our builds. Put on one zero, their energies agreed within 0.13 meV per atom in nine of ten, but about one magnetic run in fifty ended in another state."}, "notes": ["A learned potential took the relaxation's first steps, and DFT finished it. No distortion of lower symmetry was looked for, except any that an order of spins or orbitals brings, so the crystal may be unstable against one.", "The values with spin–orbit coupling rest on a further run, with no atom moved and the spins started along c. All the others leave it out.", "The hull is built from a list of measured and predicted phases of these elements, in the same method. Most of those were relaxed by a learned potential and then loosely by DFT, which in a few left the potential's cell as it was.", "In our tests the cohesive energies of 22 transition metals missed by 0.4 eV per atom on average, and a compound carries its elements' errors in proportion.", "The states at the Fermi level are averaged over about 0.1 eV.", "The formation energy is relative to bcc W, ferromagnetic fcc Co (lower in r²SCAN than its usual form) and hcp Ru.", "Our list of phases has no other structure of this formula, so none was compared.", "r²SCAN puts the magnetic metals Cr, Fe and Co too low in energy beside many of their compounds, so one that has been made can seem unstable, most of all where that element is among its competing phases. In our tests, the formation energies of CoSb, Co₂P, Zr₂Co, HfCo₂, FeGe, FeSi and Cr₃Si lay about 0.1 to 0.2 eV per atom above measured ones, but those of Pt's alloys with Cr or Fe (CrPt₃, FePt, FePt₃ and Fe₃Pt) lay about as far below.", "r²SCAN can give a metal moments that are too large, or that the real one lacks, and can choose the wrong order."], "structure": {"cell": {"a": 3.682, "c": 3.68}, "sites": [["W", "1a", 0, 0, 0], ["Co", "2e", 0, 0.5, 0.5], ["Ru", "1c", 0.5, 0.5, 0]], "relaxed_in": "r²SCAN", "before_relaxation": {"source": "a calculated one from the Alexandria database", "space_group": "P4/mmm", "cell": {"a": 3.687, "c": 3.716}, "sites": [["W", "1a", 0, 0, 0], ["Co", "2e", 0, 0.5, 0.5], ["Ru", "1c", 0.5, 0.5, 0]]}}, "values": {"formation_energy_eV_per_atom": 0.097, "energy_above_hull_meV_per_atom": 114, "cohesive_energy_eV_per_atom": 5.83, "band_gap_eV": 0.0, "states_at_fermi_level_per_eV_per_atom": 0.52, "unenhanced_sommerfeld_coefficient_mJ_per_K2_per_mol_of_atoms": 1.23, "density_g_per_cm3": 13.4, "volume_Å3_per_atom": 12.48, "magnetic_order": "antiferromagnetic", "kind_of_order_is_decided_in_this_method": true, "net_moment_μB_per_formula_unit": 0.0, "formation_energy_with_spin_orbit_eV_per_atom": 0.103, "band_gap_with_spin_orbit_eV": 0.0, "states_at_fermi_level_with_spin_orbit_per_eV_per_atom": 0.52, "dimensions_of_bonding": 3, "is_polar": false, "nearest_neighbours_Å": {"Co–Ru": 2.6, "W–Co": 2.6}, "neighbours": {"W": "8 Co at 2.60 Å and 4 Ru at 2.60 Å [cuboctahedron]", "Co": "4 W at 2.60 Å, 4 Ru at 2.60 Å and 4 Co at 2.60 Å [cuboctahedron]", "Ru": "8 Co at 2.60 Å and 4 W at 2.60 Å [cuboctahedron]"}, "shortest_distances_of_other_pairs_Å": {"W–W": 3.68, "Ru–Ru": 3.68}, "lowest_mixture_of_other_formulas": [{"formula": "Co", "share_of_atoms": 0.5}, {"formula": "WRu3", "space_group": "P6_3/mmc", "share_of_atoms": 0.333, "formation_energy_eV_per_atom": -0.051, "structure_is_from": "the Materials Project"}, {"formula": "W", "share_of_atoms": 0.167}], "energy_above_that_mixture_meV_per_atom": 114}, "run_times": {"relaxation_and_ground_state": ["The learned potential PET-OMat, first guess at the structure, which DFT may not use (4 atoms): 9 s on 4 vCPUs (AMD EPYC).", "r²SCAN single point, 13 runs: from 8 s (4 atoms, 600 k-points, light settings) to 45 s (16 atoms, 192 k-points, spin-polarised, light settings) on 4 vCPUs (Intel Xeon), summing to 4.8 min.", "r²SCAN relaxation, 2 runs (4 atoms, 686 k-points, spin-polarised, 5 steps): 21 to 32 s each on 4 vCPUs (Intel Xeon).", "r²SCAN relaxation, 4 runs (spin-polarised): from 9 s (4 atoms, 4,056 k-points, 5 steps) to 36 s (8 atoms, 384 k-points, 7 steps) on 16 vCPUs, summing to 88 s.", "r²SCAN single point with band energies (4 atoms, 4,056 k-points, bands at 670 k-points, spin-polarised): 12 s on 16 vCPUs (AMD EPYC).", "r²SCAN single point with density of states (4 atoms, 2,662 k-points, spin-polarised): 32 s on 16 vCPUs (Intel Xeon).", "r²SCAN+SOC single point with density of states (4 atoms, 2,662 k-points): 41 s on 16 vCPUs (Intel Xeon).", "Together these used 69 vCPU-minutes."]}}